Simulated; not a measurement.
{"formula": "Mg6Pd2Pt", "space_group": "P-3m1", "property": "plasma frequency and Fermi velocity", "method": {"name": "r²SCAN", "program": "The DFT code and BoltzTraP2 26.3.1", "known_error": "In our tests on 28 metals, its plasma frequencies missed the measured ones by 13% in the median and were mostly too high, most of all in the magnets Fe and FeSn, at 1.7 and 2.6 times the measured."}, "notes": ["BoltzTraP2 interpolated the bands from 1095 irreducible k-points. The sums over the Fermi surface are at 300 K, without spin–orbit coupling. The plasma frequency is Drude's, unscreened. All electrons are taken to have one mean free path λ, which isn't calculated. Correlations that make electrons heavier are left out."], "structure": {"cell": {"a": 4.586, "c": 8.647}, "sites": [["Mg", "2c", 0, 0, 0.2987], ["Mg", "2d", "1/3", "2/3", 0.0864], ["Mg", "2d", "1/3", "2/3", 0.437], ["Pd", "2d", "1/3", "2/3", 0.7532], ["Pt", "1a", 0, 0, 0]], "relaxed_in": "r²SCAN", "starting_structure": "a calculated one from the Alexandria database"}, "values": {"plasma_frequency_eV": 6.33, "rms_fermi_velocity_1e5_m_per_s": 8.96, "resistivity_times_mean_free_path_1e-16_ohm_m2": 11.4, "lowest_plasma_frequency_eV": 6.04, "highest_plasma_frequency_eV": 6.47, "resistivity_times_mean_free_path_along_best_axis_1e-16_ohm_m2": 11.0, "resistivity_times_mean_free_path_along_worst_axis_1e-16_ohm_m2": 12.3}, "ground_state": {"method": "r²SCAN", "program": "dft", "energy_above_hull_meV_per_atom": 74, "magnetic_order": "none"}, "notes_on_the_results": {"notes": ["The plasma frequency is 6.47 eV in the ab plane and 6.04 along c, with a root mean square of 6.33. On their own k-mesh, these sums have 0.33 states per eV and atom at the Fermi level.", "The resistivity times λ is 11.0 × 10⁻¹⁶ Ω m² in the ab plane and 12.3 along c, with a harmonic mean of 11.4."]}, "run_times": {"this_property": ["r²SCAN single point with band energies (9 atoms, 375 k-points, bands at 69 k-points): 23 s on 4 vCPUs (Intel Xeon).", "r²SCAN single point with band energies, 6 runs (9 atoms, 375 k-points): from 7 s (bands at 320 k-points) to 19 s (bands at 1,095 k-points) on 16 vCPUs, summing to 65 s.", "BoltzTraP2, band interpolation and Boltzmann transport, 4 runs (9 atoms, 6 bands): from 15 s (69 irreducible k-points) to 26 s (1,095 irreducible k-points) on 4 vCPUs (AMD EPYC), summing to 74 s.", "Together these used 24 vCPU-minutes."]}}